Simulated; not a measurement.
{"formula": "YPd3In2", "space_group": "P-3m1", "property": "Bader charges", "method": {"name": "r²SCAN, with Bader's analysis of the density", "program": "our DFT code", "known_error": "In our tests on over 100 crystals, our DFT code's and VASP's mean charges of an element differed by 0.01 e in the median, and by about 0.3 e at most, in perchlorates, where our DFT code's match a calculation with all the electrons."}, "notes": ["Sites are numbered by element in the order of the structure's list, and are given only where an element's atoms differ by 0.05 e or more.", "A Bader charge is not an oxidation state: in a salt it's usually smaller, and in an alloy it also counts how the atoms share the space.", "Our own script averages the atoms' charges, and gives any maximum of the density on a bond between two like atoms of a non-metal or metalloid to those atoms.", "Electrons between the atoms, as in an electride, count as an atom's unless the density has a maximum there."], "caution": "The crystal's structure or ground state is in some doubt; see the notes after the results.", "values": {"mean_charges_e": {"Y": 1.73, "Pd": -0.85, "In": 0.4}, "charges_of_unlike_sites_e": {"Pd1": -0.88, "Pd2": -0.66, "Pd3": -0.99, "In1": 0.19, "In2": 0.63, "In3": 0.4}, "mean_basin_volumes_Å3": {"Y": 14.1, "Pd": 20.6, "In": 18.0}}, "structure": {"cell": {"a": 4.718, "c": 11.618}, "sites": [["Y", "2d", "1/3", "2/3", 0.1701], ["Pd", "2c", 0, 0, 0.2665], ["Pd", "2d", "1/3", "2/3", 0.4246], ["Pd", "2d", "1/3", "2/3", 0.9181], ["In", "1a", 0, 0, 0], ["In", "1b", 0, 0, 0.5], ["In", "2d", "1/3", "2/3", 0.6671]], "relaxed_in": "r²SCAN", "starting_structure": "a calculated one from the Alexandria database"}, "ground_state": {"method": "r²SCAN", "program": "our DFT code", "energy_above_hull_meV_per_atom": 23, "magnetic_order": "none"}, "notes_on_the_results": {"notes": ["The remaining notes are on the crystal's structure and ground state.", "The crystal lies 23 meV per atom above another structure of this formula, one built by analogy with a form of CePd₃In₂, in space group Pnma."]}, "run_times": {"this_property": ["Our DFT code, r²SCAN single point with Bader charges (12 atoms, 540 k-points): 23 s on 4 vCPUs (AMD EPYC)."]}}